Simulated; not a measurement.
{"formula": "CaBi4O9", "space_group": "P2/c", "property": "point defect", "of": {"defect": "interstitial H"}, "method": {"name": "DD-RSH-CAM supercell at one k-point, with the atoms held where r²SCAN left them after a search in PBEsol, and corrected for its size", "program": "VASP 6.6.1, with our DFT code for the band gap and the permittivities, and pydefect 0.10.1 for the correction", "known_error": "This sort of defect wasn't checked systematically, but donors' levels deeper than 0.1 eV were 0.4 eV from measured ones on average, and anion vacancies' 0.2 eV."}, "notes": ["Charges from +1 to −1 were calculated, in a supercell of 56 atoms whose images lie 10.0 Å apart. There, at one mean-value k-point, away from Γ, VASP relaxed twelve defect structures with PBEsol, and then, with r²SCAN, the best at each charge that the defect held. A relaxation stops, often at its first step in the second functional, once it is predicted to gain under 4 meV more in the first or 8 meV in the second, and that gain is counted. One that runs out of steps may have up to 50 meV left. The size correction (after Kumagai and Oba) uses a static permittivity of 21 to 30 by axis.", "Only its likeliest places were calculated, so a lower one may have been missed. Only the nearest neighbours are listed, so longer bonds may be left out.", "In our tests on nine oxides of Zn, Cd or main-group metals, DD-RSH-CAM's gap was always wider than the measured one, by 0.7 eV on average. So this gap may be too wide, and levels may lie nearer one edge or both than is given.", "The remaining notes are on the crystal's structure and ground state.", "The gap in r²SCAN is typically 20 to 30% too narrow, by our tests."], "caution": "Some of these results are doubtful; see the notes after them.", "values": {"host_band_gap_eV": 2.83, "stable_charges": null, "transition_levels": [{"charges": "+1/-1", "above_valence_band_eV": null, "below_conduction_band_eV": null}]}, "structure": {"cell": {"a": 8.248, "b": 5.712, "c": 11.406, "beta": 129.98}, "sites": [["Ca", "2e", 0, 0.2399, 0.25], ["Bi", "4g", 0.202, 0.2992, 0.0497], ["Bi", "4g", 0.3882, 0.2491, 0.8541], ["O", "2f", 0.5, 0.4274, 0.25], ["O", "4g", 0.1062, 0.4219, 0.6372], ["O", "4g", 0.1792, 0.0747, 0.1744], ["O", "4g", 0.2694, 0.047, 0.9523], ["O", "4g", 0.2896, 0.4846, 0.4449]], "relaxed_in": "r²SCAN", "starting_structure": "a calculated one from the Materials Project"}, "ground_state": {"method": "r²SCAN", "program": "our DFT code", "energy_above_hull_meV_per_atom": 26, "magnetic_order": "none"}, "notes_on_the_results": {"notes": ["VASP then ran DD-RSH-CAM on three of the defect's structures and on the perfect cell, with the atoms held. Those are the states that were stable in r²SCAN or might become so, and the hybrid hasn't tested any other charge. The valence-band top is the perfect cell's highest level, moved by r²SCAN's step from its k-point to the true top, and the gap of 2.8 eV is DD-RSH-CAM's by our DFT code. These values leave out spin–orbit coupling, which narrows the ground state's gap by 0.05 eV. DD-RSH-CAM's share of exact exchange falls from 100% at short range to 17% at long range, which is the inverse of the crystal's electronic permittivity, and is half way between at 0.4 Å.", "As the Fermi level rises through the gap, the defect's charge seems to go from +1 to −1. (+1/−1) isn't settled: at a charge of 0, the search for a trapped electron found only one that has at most a quarter of its orbital on any one atom, and whose depth this method can't give. Such a carrier can still be a small polaron that one atom shares with its neighbours. By r²SCAN or r²SCAN+rVV10, with the self-interaction taken out, most that we examined had over two thirds of their orbital on seven atoms. Whatever that state's energy, the charges +1 and −1 cross 1.96 eV above the valence-band top and 0.87 eV below the conduction-band bottom, so the donor level is at least that deep. The charge of −1 may not be stable at all, since the state at a charge of 0 may lie lower.", "Counting from the valence-band top, the study from r²SCAN's energies, in HSE06's gap of 2.2 eV, has (+1/−1) unsettled at 1.44 eV.", "At a charge of +1, it has 1 O at 1.00 Å. At a charge of −1, it has 1 O at 1.00 Å, and one O atom has moved 0.8 Å off its site.", "At a charge of −1, DD-RSH-CAM leaves a force of 0.9 eV/Å, net of any in the perfect cell, on an atom, so that state might gain up to some tenths of an eV by relaxing.", "In r²SCAN the lowest state at a charge of −1 came from the proton's own structure, and lies 0.13 eV below the best from the other starting structures. From +1 to that state the H stays bonded to O, and one Bi–O bond lengthens from 2.04 to 2.38 Å."]}, "run_times": {"this_property": ["Our DFT code, r²SCAN DFPT permittivity and Born charges with their ground state (28 atoms, 48 k-points, further k-points of its own for the field's response): 31 s on 16 vCPUs (AMD EPYC).", "Our DFT code, RPA@r²SCAN dielectric matrix at one q-point with its ground state (28 atoms, 2 k-points, 1,718 empty bands, 150 eV screening cutoff): 58 s on 16 vCPUs (AMD EPYC).", "Our DFT code, DD-RSH-CAM single point (28 atoms, 48 k-points): 3.4 min on 32 vCPUs (AMD EPYC).", "Our DFT code, DD-RSH-CAM's screened stand-in single point with band energies (28 atoms, 48 k-points, bands at 2 k-points): 4.2 min on 32 vCPUs (AMD EPYC).", "Our DFT code, r²SCAN single point (28 atoms, 24 k-points): 11 s on 4 vCPUs (Intel Xeon 6975P-C).", "Our DFT code, HSE06 single point with band energies (28 atoms, 48 k-points, bands at 2 k-points): 2.9 min on 32 vCPUs (AMD EPYC).", "Our DFT code, r²SCAN single point with band energies (28 atoms, 48 k-points, bands at 4 k-points): 22 s on 4 vCPUs (AMD EPYC 9R14).", "Our DFT code, r²SCAN DFPT Γ-point phonons, permittivity and Born charges with their ground state (28 atoms, 48 k-points, further k-points of its own for the field's response): 8 s on one H100 GPU.", "pydefect, finite-size charge corrections, 24 runs: 1 to 4 s each on 4 vCPUs (AMD EPYC), summing to 54 s.", "Its runs, timed or not, include those on the perfect crystal, and the semilocal search for the defect's structures."]}}